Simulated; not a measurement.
{"formula": "BaCu3", "space_group": "R-3m", "property": "plasma frequency and Fermi velocity", "method": {"name": "r²SCAN", "program": "The DFT code and BoltzTraP2 26.3.1", "known_error": "In our tests on 28 metals, its plasma frequencies missed the measured ones by 13% in the median and were mostly too high, most of all in the magnets Fe and FeSn, at 1.7 and 2.6 times the measured."}, "notes": ["BoltzTraP2 interpolated the bands from 5975 irreducible k-points. The sums over the Fermi surface are at 300 K, without spin–orbit coupling. The plasma frequency is Drude's, unscreened. All electrons are taken to have one mean free path λ, which isn't calculated. Correlations that make electrons heavier are left out."], "values": {"plasma_frequency_eV": 4.13, "rms_fermi_velocity_1e5_m_per_s": 5.94, "resistivity_times_mean_free_path_1e-16_ohm_m2": 18.8, "lowest_plasma_frequency_eV": 2.17, "highest_plasma_frequency_eV": 4.82, "resistivity_times_mean_free_path_along_best_axis_1e-16_ohm_m2": 14.9, "resistivity_times_mean_free_path_along_worst_axis_1e-16_ohm_m2": 40.5}, "structure": {"cell": {"a": 4.234, "c": 16.499}, "sites": [["Ba", "3a", 0, 0, 0], ["Cu", "3b", 0, 0, 0.5], ["Cu", "6c", 0, 0, 0.1867]], "relaxed_in": "r²SCAN", "starting_structure": "a calculated one from the Alexandria database"}, "ground_state": {"method": "r²SCAN", "program": "dft", "energy_above_hull_meV_per_atom": 0, "magnetic_order": "none"}, "notes_on_the_results": {"notes": ["The plasma frequency is 4.82 eV in the ab plane and 2.17 along c, with a root mean square of 4.13. On their own k-mesh, these sums have 0.40 states per eV and atom at the Fermi level.", "The resistivity times λ is 14.9 × 10⁻¹⁶ Ω m² in the ab plane and 40.5 along c, with a harmonic mean of 18.8."]}, "run_times": {"this_property": ["r²SCAN single point with band energies, 6 runs (4 atoms, 675 k-points): from 11 s (bands at 133 k-points) to 21 s (bands at 320 k-points) on 4 vCPUs (AMD EPYC), summing to 1.8 min.", "r²SCAN single point with band energies, 6 runs (4 atoms, 675 k-points): from 9 s (bands at 786 k-points) to 12 s (bands at 1,494 k-points) on 16 vCPUs (AMD EPYC), summing to 64 s.", "BoltzTraP2, band interpolation and Boltzmann transport, 4 runs (4 atoms, 3 bands): from 7 s (133 irreducible k-points) to 27 s (1,887 irreducible k-points) on 4 vCPUs (AMD EPYC), summing to 54 s.", "BoltzTraP2, band interpolation and Boltzmann transport (4 atoms, 3 bands, 5,975 irreducible k-points): 2.3 min on 32 vCPUs (AMD EPYC).", "Together these used 1.7 vCPU-hours."]}}